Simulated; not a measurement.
{"formula": "Y6RuO12", "space_group": "R-3", "property": "effective masses", "method": {"name": "r²SCAN without spin–orbit coupling or phonons, as the bare bands' conductivity masses, averaged over each edge's carriers at 300 K", "program": "The DFT code and BoltzTraP2 26.3.1", "known_error": "Our tests don't cover masses that fail their checks, or that are from a gap under 0.1 eV."}, "notes": ["Carrier masses, by BoltzTraP2 on the DFT code's bands in r²SCAN without spin–orbit coupling, whose gap is 0.08 eV. They are averaged over the carriers in all of a band edge's valleys at 300 K, with one relaxation time, and over magnetic domains. Below, k is in the reciprocal axes of the conventional cell. The figures in these notes are only a guide, and aren't given as values.", "The remaining notes are on the crystal's structure and ground state.", "r²SCAN can choose the wrong magnetic order, or give one to a crystal that really has none."], "caution": "Some of these results are doubtful; see the notes after them.", "values": {"electron_mass_mₑ": null, "hole_mass_mₑ": null}, "structure": {"cell": {"a": 9.736, "c": 9.324}, "sites": [["Y", "18f", 0.0433, 0.2555, 0.6446], ["Ru", "3a", 0, 0, 0], ["O", "18f", 0.0328, 0.2241, 0.401], ["O", "18f", 0.0406, 0.1848, 0.889]], "relaxed_in": "r²SCAN", "starting_structure": "a calculated one from the Alexandria database"}, "ground_state": {"method": "r²SCAN", "program": "dft", "energy_above_hull_meV_per_atom": 14, "magnetic_order": "ferromagnetic", "kind_of_order_is_decided_in_this_method": false}, "notes_on_the_results": {"notes": ["Electrons, whose edge lies at a point near k = (0.31, −0.01, 0.36): 5.34 mₑ in the ab plane and 4.47 along c, with a harmonic mean of 5.01. Their density-of-states mass, that of one band with both spins which would hold as many carriers as all their valleys do, is 4.29 mₑ. At the edge's own wavevector, the next band of its spin lies 3.85 eV higher. Among the states within 0.1 eV of the edge, that vertical distance falls to about 3.58 eV. The other spin's edge lies about 0.74 eV higher.", "Holes, whose edge lies at a point near k = (0.56, 0.19, 0.14): 4.93 mₑ in the ab plane and 4.17 along c, with a harmonic mean of 4.65. Their density-of-states mass, that of one band with both spins which would hold as many carriers as all their valleys do, is 5.13 mₑ. At the edge's own wavevector, the next band of its spin lies 0.26 eV lower. Among the states within 0.1 eV of the edge, that vertical distance falls to about 0.01 eV. The other spin's edge lies about 0.35 eV lower.", "With a gap under 0.1 eV the masses are unsure, since a slight error in the levels could close it, or change a light mass greatly.", "The remaining notes are on the crystal's structure and ground state.", "The magnetic order is undecided, since the lowest states are too close to rank with confidence.", "A distortion to a lower symmetry strains the crystal by up to 0.7% and shifts atoms by up to 0.04 Å, which is averaged out in the structure that is given.", "Without a U, the gap in r²SCAN of a compound with moments on an open d shell can be several times too narrow.", "The ground state leaves out spin–orbit coupling, which is strong on Ru, and can change or remove the moments, and with them the order and any gap."]}, "run_times": {"this_property": ["r²SCAN single point with band energies, 6 runs (19 atoms, 392 k-points, spin-polarised): from 70 s (bands at 2 k-points) to 3.0 min (bands at 320 k-points) on 16 vCPUs, summing to 12 min.", "BoltzTraP2, band interpolation and Boltzmann transport (19 atoms, 8 bands, 571 irreducible k-points): 9 s on 4 vCPUs (Intel Xeon).", "Together these used 3.1 vCPU-hours."]}}